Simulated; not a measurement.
{"formula": "Ba5Pu2O12", "space_group": "P-1", "property": "magnetic ground state among collinear orders", "method": {"name": "r²SCAN+U (U = 1 eV on Pu)", "program": "dft", "known_error": "Our tests don't give its error for the magnetic order of a compound of Np or Pu, and it can choose the wrong order, or give one to a crystal that really has none."}, "notes": ["The moments are spins alone, and a site's is that within a sphere whose radius is about 0.4 of its atom's shortest bond.", "A label such as O1 counts that element's sites, in the structure's order.", "The values with spin–orbit coupling rest on a further run, with no atom moved and the spins started along c. All the others leave it out. A small change in an actinide's spin doesn't show that the coupling matters little.", "The moments on plutonium are the spins alone, without the orbital moment, which opposes the spin and is usually as large or larger. The real moments on plutonium, and their order, may be quite different, or they may vanish.", "With spin–orbit coupling a gap in r²SCAN+U is usually too narrow, so it needn't be nearer the real one than the gap without."], "caution": "Some of these results are doubtful; see the notes after them.", "values": {"magnetic_order": "antiferromagnetic", "kind_of_order_is_decided_in_this_method": false, "net_moment_μB_per_formula_unit": 0.0, "site_moments_μB": {"Pu": [1.24, -1.24], "O1": [0.08, -0.08], "O2": [0.08, -0.08], "O3": [0.08, -0.08], "O4": [0.08, -0.08], "O5": [0.08, -0.08], "O6": [0.07, -0.07]}, "with_spin_orbit": {"sizes_of_spin_moments_μB": {"Pu": 1.14}}, "without_it_on_the_same_k_points": {"sizes_of_spin_moments_μB": {"Pu": 1.24}}, "list_of_orders": [{"order": "the ground state's order (spins opposed in none of the Pu–Pu pairs at 5.60 Å, all at 5.67 Å, none at 5.97 Å and none at 6.02 Å)", "energy_meV_per_magnetic_atom": -0.5}, {"order": "spins opposed in none of the Pu–Pu pairs at 5.60 Å, all at 5.67 Å, all at 5.97 Å and all at 6.02 Å", "energy_meV_per_magnetic_atom": -0.4}, {"order": "spins opposed in all of the Pu–Pu pairs at 5.60 Å, none at 5.67 Å, none at 5.97 Å and none at 6.02 Å", "energy_meV_per_magnetic_atom": -0.3}, {"order": "spins opposed in all of the Pu–Pu pairs at 5.60 Å, none at 5.67 Å, all at 5.97 Å and all at 6.02 Å", "energy_meV_per_magnetic_atom": -0.3}, {"order": "parallel spins", "energy_meV_per_magnetic_atom": 0}]}, "structure": {"cell": {"a": 6.018, "b": 6.839, "c": 9.144, "alpha": 95.5, "beta": 91.75, "gamma": 103.33}, "sites": [["Ba", "1a", 0, 0, 0], ["Ba", "2i", 0.2201, 0.2289, 0.4937], ["Ba", "2i", 0.3237, 0.6802, 0.2136], ["Pu", "2i", 0.3134, 0.7797, 0.7282], ["O", "2i", 0.0076, 0.3768, 0.295], ["O", "2i", 0.2216, 0.053, 0.7602], ["O", "2i", 0.2924, 0.7501, 0.9409], ["O", "2i", 0.2997, 0.8135, 0.5145], ["O", "2i", 0.3591, 0.0692, 0.2429], ["O", "2i", 0.4334, 0.5282, 0.6754]], "relaxed_in": "r²SCAN+U (U = 1 eV on Pu)", "starting_structure": "a calculated one from the Alexandria database"}, "ground_state": {"method": "r²SCAN+U", "program": "dft", "energy_above_hull_meV_per_atom": 87}, "notes_on_the_results": {"notes": ["By their coarse meshes of k-points, the list's energies can be several meV off.", "The lowest orders that were compared lie within 1 meV per magnetic atom of each other, so in this method the crystal would order only below about 10 K, if at all, unless other pairs of spins couple more strongly.", "The magnetic order is undecided, since the lowest states are too close to rank with confidence. One of them has a net moment of 2.0 μB per formula unit, and the values are for another. Spins are parallel out to 5.60 Å, and opposed in all of the Pu–Pu pairs at 5.67 Å and in none at 5.97 Å. The spins form (001) layers 4.2 to 4.9 Å apart, two up and two down.", "This is the lowest state found from 17 collinear starts. The list's distances and energies, per Pu, are from rougher runs with fewer k-points, on the structure relaxed from parallel spins. With the full k-points, and relaxed only where that promised a gain, this state lies 0.5 meV per Pu below parallel spins. Relaxing this order promised next to no gain, so its structure is the one to which the parallel start relaxed. The gap depends on the order: in r²SCAN+U and on the same k-points, another state, with a net moment of 2.0 μB per formula unit, has a gap that is 0.06 eV narrower. The list leaves out further states, from −0.3 up.", "The electrons with a U may settle in several states, and this is the lowest that a search found in this cell.", "The ground state's band edges weren't searched for again with spin–orbit coupling, so its gap with that may be too wide."]}}